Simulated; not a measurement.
{"formula": "In4GaSn4", "space_group": "P2/m", "property": "relaxed structure and formation energy", "method": {"name": "r²SCAN", "program": "dft", "known_error": "On alloys and other crystals with few anions or none in our tests, it missed measured formation enthalpies by 0.05 eV per atom and volumes by 1.5% on average. Its competing phases and elements may have used any of our builds. Put on one zero, their energies agreed within 0.13 meV per atom in nine of ten, but about one magnetic run in fifty ended in another state."}, "notes": ["DFT took every step of the relaxation. No distortion of lower symmetry was looked for, except any that an order of spins or orbitals brings, so the crystal may be unstable against one.", "The values with spin–orbit coupling rest on a further run, with no atom moved. All the others leave it out.", "The hull is built from a list of measured and predicted phases of these elements, in the same method. Most of those were relaxed by a learned potential and then loosely by DFT, which in a few left the potential's cell as it was.", "The states at the Fermi level are averaged over about 0.1 eV.", "A label such as Sn1 counts that element's sites, in the structure's order.", "The formation energy is relative to tetragonal In, α-Ga and grey Sn.", "Our list of phases has no other structure of this formula, so none was compared.", "r²SCAN puts grey tin, the reference for Sn, about 0.1 eV per atom too far below white tin, the metal (against the real difference in Mehl et al., arXiv:2010.07168). So a metal's formation energy can be about 0.1 eV too high for each Sn atom, as our fit to measured intermetallics also finds, with a wide scatter. That changes its energy above the hull only where elemental Sn is a competing phase."], "structure": {"cell": {"a": 3.215, "b": 8.965, "c": 8.301, "beta": 100.87}, "sites": [["In", "4o", 0.3319, 0.3319, 0.6676], ["Ga", "1a", 0, 0, 0], ["Sn", "2i", 0, 0.328, 0], ["Sn", "2m", 0.3621, 0, 0.6822]], "relaxed_in": "r²SCAN", "before_relaxation": {"source": "a calculated one from the Alexandria database", "space_group": "P-1", "cell": {"a": 3.375, "b": 8.639, "c": 8.653, "alpha": 77.46, "beta": 79.56, "gamma": 79.77}, "sites": [["In", "2i", 0.0036, 0.6795, 0.3107], ["In", "2i", 0.3316, 0.6608, 0.6494], ["Ga", "1a", 0, 0, 0], ["Sn", "2i", 0.3471, 0.3218, 0.0176], ["Sn", "2i", 0.3482, 0.0081, 0.3225]]}}, "values": {"formation_energy_eV_per_atom": 0.083, "energy_above_hull_meV_per_atom": 83, "cohesive_energy_eV_per_atom": 2.75, "band_gap_eV": 0.0, "states_at_fermi_level_per_eV_per_atom": 0.51, "unenhanced_sommerfeld_coefficient_mJ_per_K2_per_mol_of_atoms": 1.19, "density_g_per_cm3": 7.09, "volume_Å3_per_atom": 26.11, "magnetic_order": "none", "formation_energy_with_spin_orbit_eV_per_atom": 0.081, "band_gap_with_spin_orbit_eV": 0.0, "states_at_fermi_level_with_spin_orbit_per_eV_per_atom": 0.5, "dimensions_of_bonding": 3, "is_polar": false, "nearest_neighbours_Å": {"Ga–Sn": 2.94, "In–Sn": 2.98}, "neighbours": {"In": "3 Sn (1 at 2.98, 1 at 3.14 and 1 at 3.16 Å) and 5 In (1 at 3.01, 2 at 3.17 and 2 at 3.22 Å)", "Ga": "6 Sn (2 at 2.94, 2 at 3.02 and 2 at 3.08 Å) and 2 Ga at 3.22 Å", "Sn1": "1 Ga at 2.94 Å, 3 Sn (1 at 3.08 and 2 at 3.22 Å) and 4 In (2 at 3.14 and 2 at 3.16 Å)", "Sn2": "2 In at 2.98 Å, 2 Ga at 3.02 and 3.08 Å and 4 Sn (2 at 3.22, 1 at 3.31 and 1 at 3.45 Å)"}, "lowest_mixture_of_other_formulas": [{"formula": "In", "share_of_atoms": 0.444}, {"formula": "Sn", "share_of_atoms": 0.444}, {"formula": "Ga", "share_of_atoms": 0.111}], "energy_above_that_mixture_meV_per_atom": 83}, "notes_on_the_results": {"notes": ["The crystal's relaxation began in space group P-1 with 9 atoms in the primitive cell, and ended within 0.03 Å of the higher symmetry of space group P2/m.", "No moments survive from a start with parallel spins."]}, "run_times": {"relaxation_and_ground_state": ["The learned potential PET-MAD, first guess at the structure, which DFT may not use (9 atoms): 12 s on 4 vCPUs (Intel Xeon).", "r²SCAN single point, 2 runs (9 atoms, 48 k-points, spin-polarised): 21 to 22 s each on 4 vCPUs (AMD EPYC).", "r²SCAN single point, 4 runs (9 atoms, 162 k-points, light settings): from 7 s to 12 s (spin-polarised) on 16 vCPUs (AMD EPYC), summing to 39 s.", "r²SCAN relaxation, 8 runs (9 atoms): from 14 s (81 k-points, 8 steps) to 64 s (384 k-points, 10 steps) on 16 vCPUs (AMD EPYC), summing to 4.7 min.", "r²SCAN single point with band energies (9 atoms, 192 k-points, bands at 517 k-points): 23 s on 16 vCPUs (AMD EPYC).", "r²SCAN single point with density of states (9 atoms, 81 k-points, 648-point k-mesh for the density of states): 14 s on 16 vCPUs (AMD EPYC).", "r²SCAN+SOC single point with density of states (9 atoms, 81 k-points, 648-point k-mesh for the density of states): 50 s on 16 vCPUs (AMD EPYC).", "Together these used 1.9 vCPU-hours."]}}